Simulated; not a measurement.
{"subject": "A step of wet etching: the Si–Si bond of SiH₃–SiH₃, attacked in water by F⁻, with 6 further water molecules", "context": "The cluster is a free molecule that stands for one site of silicon, with no lattice to hold it. The etchant is met in ammonium fluoride and buffered HF. Clusters and etchants are crossed systematically, so this needn't be a workable etch, and one step's rate isn't a film's etch rate.", "cluster_smiles": "[SiH3:1][SiH3:2]", "etchant_smiles": "[F-:3]", "numbered_atoms": "1 is the centre, 2 leaves it, and 3 or an atom like it attacks. Protons on N, O, S and halogens are free to move, so the names are of the starting forms.", "total_charge": -1, "method": {"search": "A learned potential (OrbMol-v2), with a correction for the solvent that we fitted to DFT, searched at random for the complexes, intermediates and saddles, with protons passing directly or by way of the other molecules. It kept only paths on which the named etchant breaks the named bond, though a water may bind the centre too, and which leave the cluster's other bonds whole. So an attack by another of the molecules, on another bond or on a capping group may be faster. Most of that search ran on a quicker network that we taught to copy the potential, which then refined the lowest. All structures are closed shells, so no path by way of radicals, or of the solid's own electrons and holes, was searched.", "structures_and_vibrations": "B3LYP-D4 in PySCF, in a C-PCM continuum of water with SMD's radii (but at least 2 Å for metals), then converged the lowest candidates, followed each saddle downhill to both its ends by relaxations in short steps, and gave the vibrations, by differences of its forces. Its basis is def2-SVP on H to F, and def2-TZVP on heavier atoms without the main groups' f functions, with diffuse functions on N, chalcogens and halogens. Every structure, vibration and energy here is from DFT or beyond. ", "energies": "Final energies are single points by PySCF, in the def2-TZVPD basis with density fitting, in SMD's continuum of water at 25 °C, with SMD18's radii for Br and I and at least 2 Å for each metal. Elements past Kr have def2's scalar-relativistic core potentials, and there is no other relativity, no spin–orbit coupling and no counterpoise correction. The second continuum is C-PCM, with 1.2 times the van der Waals radii (1.32 Å for H, and at least 2.4 Å for metals) and no surface tensions. The values in a vacuum are on the same structures. There most ions with two or more negative charges don't bind their last electrons, which only the basis holds in. CCSD(T) is a composite estimate of its basis limit in a vacuum, with ωB97M-V's solvation energy added: Hartree–Fock in quadruple zeta, MP2's correlation extrapolated from triple and quadruple zeta (both by PySCF), and Psi4's DLPNO-CCSD(T) less its local MP2 in triple zeta, with its normal cut-offs, but for a tight one on pairs and looser ones on triples. The bases are jun-cc-pV(n+d)Z for H, B to F and Al to Cl, cc-pwCVnZ for the d block, and aug-cc-pwCVnZ less its highest diffuse shell for the heavier p block, with core potentials from Cu on. The d block's outer cores and the heavier p block's d shells are correlated, and other cores are frozen. On 14 small reactions of ours, the local approximation was 0.014 eV (0.6% of their mean size) from canonical CCSD(T) on average, and at most 0.04 eV (3%), and bound every complex a little too weakly.", "charges_and_bond_orders": "Charges, Wiberg's bond orders (both in intrinsic atomic orbitals) and frontier levels are ωB97M-V's in SMD. Atoms are numbered by their lines in that point's own structure, and angles are in degrees.", "free_energies": "A free energy adds to each method's energy the zero-point and thermal terms of a rigid rotor and harmonic oscillator, with Grimme's free-rotor entropy for soft modes, at 1 mol/L. Each state is the lowest arrangement that was found for it, with no symmetry number or entropy of conformers, so values are for one bond. Changes of conformer and of hydrogen bonds, the moves of protons away from an intermediate's centre or within the reactants' and products' complexes, and a metal's uptake of water are all taken to be fast.", "barriers_and_rates": "The barrier is the largest rise in free energy along the path, from the separate reactants, their complex, or any intermediate that is reached before that rise's top. B3LYP-D4, with estimated thermal terms, judges which minima off the path are so reached. But where such a minimum seemed deep enough to raise the barrier, and its way in lay within about 30 kJ/mol of that top, ωB97M-V at 25 °C settles it for all methods. Every method's barrier is along the path that is lowest by ωB97M-V, which needn't be its own lowest. Rates are Eyring's, with no tunnelling or recrossing. The continuum is that of pure water at 25 °C at every temperature, which is a rough stand-in for a hot or concentrated bath, and its own entropy is counted in the energy. Bringing molecules together costs a gas's entropy here, so a barrier from the separate reactants probably grows too fast with temperature, by roughly 15 kJ/mol in 100 K, and these rates give no reliable activation energy."}, "known_errors": "These calculations missed their check against measurements, in every method. On 31 measured rates of molecules in water, ωB97M-V's barriers are 13 kJ/mol (17%) off on average, which is over a hundredfold in rate. It orders 49 of 53 clearly different pairs of molecules' rates rightly, but its differences are about as far off as the measured ones are large. Against 19 etch rates of Si, Ge and their compounds, each taken as one site's barrier, it's 27 kJ/mol (30%) off, and orders only 16 of 21 clear pairs rightly, so it doesn't predict selectivities. Its 22 activation energies are 30 kJ/mol (51%) too low on average. No molecule tested an oxidation, fluoride's attack on Si, or any bond of Si or Ge but Si–O, and nothing tested HfO₂, ZrO₂, a low-k film or any III–V compound but AlN. For Si–Si and Si–H bonds, ωB97M-V's barriers are 4 kJ/mol (5%) off on average against five etch rates of silicon, in baths with no oxidant. In our own tests, three new searches in place of the one, with an earlier and less thorough way of following them up, moved 102 barriers by 4 kJ/mol (6%) on average, 13 of them by over 10, and by at most 26. Converging and vibrating the structures again in a triple-zeta basis on every atom moved 21 smaller cases' barriers by 1.2 kJ/mol (1.4%) on average, and by at most 4. The forces leave out the grid's response. Adding it, on a finer grid, moved 34 structures' free energies by 0.3 kJ/mol on average (0.4% of a typical barrier), and by at most 3.", "separate_reactants": {"about": "The zero of every level is the cluster alone at 1 mol/L, and the etchant together with its waters at 1 mol/L, each in the continuum. The etchant's waters are arranged as in a further search, for forms with fewer hydrogen bonds, whose softer vibrations lower the free energy. ", "cluster": {"centre": "Si1", "centre's_charge": 0.39, "centre's_neighbours": [{"atoms": "Si1–Si2", "group": "SiH₃, which leaves", "length_ang": 2.348, "bond_order": 1.01, "charge": 0.39}, {"atoms": "Si1–H3", "group": "H", "length_ang": 1.487, "bond_order": 0.96, "charge": -0.13, "angle_from_the_leaving_atom": 110}, {"atoms": "Si1–H4", "group": "H", "length_ang": 1.487, "bond_order": 0.96, "charge": -0.13, "angle_from_the_leaving_atom": 110}, {"atoms": "Si1–H5", "group": "H", "length_ang": 1.487, "bond_order": 0.96, "charge": -0.13, "angle_from_the_leaving_atom": 110}], "highest_filled_eV": -10.248, "lowest_empty_eV": 1.155}, "etchant_with_its_waters": {"molecules": "F⁻ + 6 H₂O", "highest_filled_eV": -11.14, "imaginary_modes_counted_as_real_per_cm": ["4i"]}}, "mechanism": "associative: the centre takes a new group, and the bond breaks afterwards", "lowest_path_found": [{"point": "the reactants' complex", "molecules": "Si₂H₆ + F⁻ + 6 H₂O", "free_energy_at_25_C_kJ_per_mol": {"ωB97M-V": 38.8, "PBE0-D3(BJ)": 35.7, "r²SCAN-D4": 35.7, "LC-ωPBE-D3(BJ)": 39.2, "CCSD(T)": 42.7, "ωB97M-V in C-PCM": 38.5}, "energy_without_thermal_terms_by_ωB97M-V_kJ_per_mol": -23.5, "centre": "Si1", "centre's_charge": 0.38, "centre's_neighbours": [{"atoms": "Si1–Si2", "group": "SiH₃, which leaves", "length_ang": 2.347, "bond_order": 1.01, "charge": 0.39}, {"atoms": "Si1–H10", "group": "H", "length_ang": 1.485, "bond_order": 0.96, "charge": -0.13, "angle_from_the_leaving_atom": 111}, {"atoms": "Si1–H11", "group": "H", "length_ang": 1.489, "bond_order": 0.96, "charge": -0.13, "angle_from_the_leaving_atom": 109}, {"atoms": "Si1–H12", "group": "H", "length_ang": 1.486, "bond_order": 0.96, "charge": -0.13, "angle_from_the_leaving_atom": 111}]}, {"point": "saddle 1", "what": "Between the two ends of its descents, Si1–F3 forms.", "unstable_mode_per_cm": "67i", "that_mode_mostly_changes": ["Si1–F3"], "free_energy_at_25_C_kJ_per_mol": {"ωB97M-V": 77.0, "PBE0-D3(BJ)": 74.6, "r²SCAN-D4": 76.3, "LC-ωPBE-D3(BJ)": 79.9, "CCSD(T)": 89.9, "ωB97M-V in C-PCM": 67.7}, "energy_without_thermal_terms_by_ωB97M-V_kJ_per_mol": 7.4, "centre": "Si1", "centre's_charge": 0.46, "centre's_neighbours": [{"atoms": "Si1–Si2", "group": "SiH₃, which leaves", "length_ang": 2.335, "bond_order": 1.0, "charge": 0.38}, {"atoms": "Si1–F3", "group": "F", "length_ang": 2.355, "bond_order": 0.12, "charge": -0.75, "hydrogen_bonds_accepted": 1, "angle_from_the_leaving_atom": 74}, {"atoms": "Si1–H10", "group": "H", "length_ang": 1.481, "bond_order": 0.95, "charge": -0.15, "angle_from_the_leaving_atom": 117}, {"atoms": "Si1–H11", "group": "H", "length_ang": 1.483, "bond_order": 0.95, "charge": -0.14, "angle_from_the_leaving_atom": 116}, {"atoms": "Si1–H12", "group": "H", "length_ang": 1.522, "bond_order": 0.85, "charge": -0.23, "angle_from_the_leaving_atom": 105}], "other_imaginary_modes_counted_as_real_per_cm": ["12i"]}, {"point": "intermediate 1", "what": "an adduct", "molecules": "Si₂H₆F⁻ + 6 H₂O", "free_energy_at_25_C_kJ_per_mol": {"ωB97M-V": 69.8, "PBE0-D3(BJ)": 66.5, "r²SCAN-D4": 68.1, "LC-ωPBE-D3(BJ)": 74.7, "CCSD(T)": 81.6, "ωB97M-V in C-PCM": 59.0}, "energy_without_thermal_terms_by_ωB97M-V_kJ_per_mol": -2.4, "centre": "Si1", "centre's_charge": 0.56, "centre's_neighbours": [{"atoms": "Si1–Si2", "group": "SiH₃, which leaves", "length_ang": 2.353, "bond_order": 0.97, "charge": 0.33}, {"atoms": "Si1–F3", "group": "F", "length_ang": 1.945, "bond_order": 0.25, "charge": -0.69, "hydrogen_bonds_accepted": 1, "angle_from_the_leaving_atom": 84}, {"atoms": "Si1–H10", "group": "H", "length_ang": 1.565, "bond_order": 0.77, "charge": -0.28, "angle_from_the_leaving_atom": 96}, {"atoms": "Si1–H11", "group": "H", "length_ang": 1.491, "bond_order": 0.92, "charge": -0.17, "angle_from_the_leaving_atom": 119}, {"atoms": "Si1–H12", "group": "H", "length_ang": 1.489, "bond_order": 0.92, "charge": -0.18, "angle_from_the_leaving_atom": 121}]}, {"point": "held point 1", "what": "No lower saddle was found for this part, in which Si1–Si2 breaks. In its place this is the structure relaxed with Si1–Si2 held apart, from which DFT falls to the bonded side when it's let go.", "force_left_on_that_bond_eV_per_ang": 0.14, "free_energy_at_25_C_kJ_per_mol": {"ωB97M-V": 99.4, "PBE0-D3(BJ)": 106.9, "r²SCAN-D4": 106.4, "LC-ωPBE-D3(BJ)": 124.8, "CCSD(T)": 109.2, "ωB97M-V in C-PCM": 89.8}, "energy_without_thermal_terms_by_ωB97M-V_kJ_per_mol": 38.6, "centre": "Si1", "centre's_charge": 1.05, "centre's_neighbours": [{"atoms": "Si1–Si2", "group": "SiH₃, which leaves", "length_ang": 3.815, "bond_order": 0.08, "charge": -0.29}, {"atoms": "Si1–F3", "group": "F", "length_ang": 1.649, "bond_order": 0.58, "charge": -0.59, "hydrogen_bonds_accepted": 1, "angle_from_the_leaving_atom": 172}, {"atoms": "Si1–H10", "group": "H", "length_ang": 1.476, "bond_order": 0.92, "charge": -0.16, "angle_from_the_leaving_atom": 69}, {"atoms": "Si1–H11", "group": "H", "length_ang": 1.475, "bond_order": 0.92, "charge": -0.16, "angle_from_the_leaving_atom": 72}, {"atoms": "Si1–H12", "group": "H", "length_ang": 1.468, "bond_order": 0.92, "charge": -0.17, "angle_from_the_leaving_atom": 83}], "other_imaginary_modes_counted_as_real_per_cm": ["45i"]}, {"point": "intermediate 2", "what": "an intermediate with the bond broken and a new group on the centre", "molecules": "SiH₃F + SiH₃⁻ + 6 H₂O", "free_energy_at_25_C_kJ_per_mol": {"ωB97M-V": 97.1, "PBE0-D3(BJ)": 102.9, "r²SCAN-D4": 104.1, "LC-ωPBE-D3(BJ)": 122.9, "CCSD(T)": 108.6, "ωB97M-V in C-PCM": 86.1}, "energy_without_thermal_terms_by_ωB97M-V_kJ_per_mol": 34.2, "centre": "Si1", "centre's_charge": 1.03, "centre's_neighbours": [{"atoms": "Si1–Si2", "group": "SiH₃, which leaves", "length_ang": 3.54, "bond_order": 0.06, "charge": -0.24}, {"atoms": "Si1–F3", "group": "F", "length_ang": 1.66, "bond_order": 0.56, "charge": -0.6, "hydrogen_bonds_accepted": 1, "angle_from_the_leaving_atom": 164}, {"atoms": "Si1–H10", "group": "H", "length_ang": 1.476, "bond_order": 0.92, "charge": -0.17, "angle_from_the_leaving_atom": 93}, {"atoms": "Si1–H11", "group": "H", "length_ang": 1.469, "bond_order": 0.92, "charge": -0.17, "angle_from_the_leaving_atom": 69}, {"atoms": "Si1–H12", "group": "H", "length_ang": 1.473, "bond_order": 0.92, "charge": -0.17, "angle_from_the_leaving_atom": 69}]}, {"point": "held point 2", "what": "No lower saddle was found for this part, in which Si1–O8 forms. In its place this is the structure relaxed with Si1–O8 held apart, from which DFT falls to the bonded side when it's let go.", "force_left_on_that_bond_eV_per_ang": 0.1, "free_energy_at_25_C_kJ_per_mol": {"ωB97M-V": 97.7, "PBE0-D3(BJ)": 106.7, "r²SCAN-D4": 105.6, "LC-ωPBE-D3(BJ)": 124.1, "CCSD(T)": 109.2, "ωB97M-V in C-PCM": 86.1}, "energy_without_thermal_terms_by_ωB97M-V_kJ_per_mol": 32.9, "centre": "Si1", "centre's_charge": 1.07, "centre's_neighbours": [{"atoms": "Si1–Si2", "group": "SiH₃, which leaves", "length_ang": 3.923, "bond_order": 0, "charge": -0.29}, {"atoms": "Si1–F3", "group": "F", "length_ang": 1.637, "bond_order": 0.6, "charge": -0.6, "hydrogen_bonds_accepted": 0, "angle_from_the_leaving_atom": 89}, {"atoms": "Si1–O8", "group": "OH₂", "length_ang": 3.367, "bond_order": 0.04, "charge": -0.85, "hydrogen_bonds_accepted": 0, "angle_from_the_leaving_atom": 89}, {"atoms": "Si1–H10", "group": "H", "length_ang": 1.478, "bond_order": 0.92, "charge": -0.17, "angle_from_the_leaving_atom": 157}, {"atoms": "Si1–H11", "group": "H", "length_ang": 1.469, "bond_order": 0.92, "charge": -0.17, "angle_from_the_leaving_atom": 46}, {"atoms": "Si1–H12", "group": "H", "length_ang": 1.477, "bond_order": 0.92, "charge": -0.17, "angle_from_the_leaving_atom": 79}]}, {"point": "intermediate 3", "what": "an intermediate with the bond broken and a new group on the centre", "molecules": "SiH₅OF + SiH₃⁻ + 5 H₂O", "free_energy_at_25_C_kJ_per_mol": {"ωB97M-V": 95.1, "PBE0-D3(BJ)": 99.9, "r²SCAN-D4": 99.8, "LC-ωPBE-D3(BJ)": 119.6, "CCSD(T)": 109.7, "ωB97M-V in C-PCM": 79.5}, "energy_without_thermal_terms_by_ωB97M-V_kJ_per_mol": 27.9, "centre": "Si1", "centre's_charge": 1.06, "centre's_neighbours": [{"atoms": "Si1–Si2", "group": "SiH₃, which leaves", "length_ang": 6.334, "bond_order": 0, "charge": -0.28}, {"atoms": "Si1–F3", "group": "F", "length_ang": 1.698, "bond_order": 0.49, "charge": -0.66, "hydrogen_bonds_accepted": 0, "angle_from_the_leaving_atom": 140}, {"atoms": "Si1–O8", "group": "OH₂", "length_ang": 2.139, "bond_order": 0.28, "charge": -0.71, "hydrogen_bonds_accepted": 1, "angle_from_the_leaving_atom": 40}, {"atoms": "Si1–H10", "group": "H", "length_ang": 1.477, "bond_order": 0.91, "charge": -0.2, "angle_from_the_leaving_atom": 43}, {"atoms": "Si1–H11", "group": "H", "length_ang": 1.478, "bond_order": 0.91, "charge": -0.2, "angle_from_the_leaving_atom": 97}, {"atoms": "Si1–H12", "group": "H", "length_ang": 1.477, "bond_order": 0.91, "charge": -0.2, "angle_from_the_leaving_atom": 109}], "imaginary_modes_counted_as_real_per_cm": ["14i"]}, {"point": "saddle 2", "what": "Between the two ends of its descents, H18 moves from O5 to Si2.", "unstable_mode_per_cm": "932i", "that_mode_mostly_changes": ["O5–H18", "Si2–H18"], "free_energy_at_25_C_kJ_per_mol": {"ωB97M-V": 94.2, "PBE0-D3(BJ)": 95.2, "r²SCAN-D4": 90.6, "LC-ωPBE-D3(BJ)": 111.3, "CCSD(T)": 108.3, "ωB97M-V in C-PCM": 78.8}, "energy_without_thermal_terms_by_ωB97M-V_kJ_per_mol": 38.9, "note": "By ωB97M-V, with the thermal terms, it lies under a neighbouring minimum, and so is no barrier from that side.", "centre": "Si1", "centre's_charge": 1.05, "centre's_neighbours": [{"atoms": "Si1–Si2", "group": "SiH₃, which leaves", "length_ang": 4.345, "bond_order": 0, "charge": -0.07}, {"atoms": "Si1–F3", "group": "F", "length_ang": 1.739, "bond_order": 0.45, "charge": -0.69, "hydrogen_bonds_accepted": 0, "angle_from_the_leaving_atom": 141}, {"atoms": "Si1–O5", "group": "OH₂", "length_ang": 1.963, "bond_order": 0.38, "charge": -0.74, "hydrogen_bonds_accepted": 1, "angle_from_the_leaving_atom": 39}, {"atoms": "Si1–H10", "group": "H", "length_ang": 1.484, "bond_order": 0.9, "charge": -0.21, "angle_from_the_leaving_atom": 71}, {"atoms": "Si1–H11", "group": "H", "length_ang": 1.483, "bond_order": 0.9, "charge": -0.21, "angle_from_the_leaving_atom": 126}, {"atoms": "Si1–H12", "group": "H", "length_ang": 1.482, "bond_order": 0.9, "charge": -0.21, "angle_from_the_leaving_atom": 67}], "other_changing_bonds": [{"atoms": "Si2–H18", "length_ang": 1.912, "bond_order": 0.47}, {"atoms": "O5–H18", "length_ang": 1.177, "bond_order": 0.45}], "other_imaginary_modes_counted_as_real_per_cm": ["3i"]}, {"point": "the products' complex", "molecules": "SiH₄OF⁻ + SiH₄ + 5 H₂O", "free_energy_at_25_C_kJ_per_mol": {"ωB97M-V": -30.3, "PBE0-D3(BJ)": -10.9, "r²SCAN-D4": -19.8, "LC-ωPBE-D3(BJ)": -14.5, "CCSD(T)": -16.6, "ωB97M-V in C-PCM": -38.1}, "energy_without_thermal_terms_by_ωB97M-V_kJ_per_mol": -98.3, "centre": "Si1", "centre's_charge": 1.05, "centre's_neighbours": [{"atoms": "Si1–Si2", "group": "SiH₄, which leaves", "length_ang": 4.036, "bond_order": 0, "charge": 0.57}, {"atoms": "Si1–F3", "group": "F", "length_ang": 1.856, "bond_order": 0.36, "charge": -0.67, "hydrogen_bonds_accepted": 1}, {"atoms": "Si1–O5", "group": "OH", "length_ang": 1.8, "bond_order": 0.53, "charge": -0.93, "hydrogen_bonds_accepted": 1}, {"atoms": "Si1–H10", "group": "H", "length_ang": 1.487, "bond_order": 0.89, "charge": -0.21}, {"atoms": "Si1–H11", "group": "H", "length_ang": 1.49, "bond_order": 0.87, "charge": -0.23}, {"atoms": "Si1–H12", "group": "H", "length_ang": 1.49, "bond_order": 0.89, "charge": -0.21}]}], "barrier": {"at_25_C_kJ_per_mol": {"ωB97M-V": 99.4, "PBE0-D3(BJ)": 106.9, "r²SCAN-D4": 106.4, "LC-ωPBE-D3(BJ)": 124.8, "CCSD(T)": 109.7, "ωB97M-V in C-PCM": 89.8}, "range_over_the_methods_kJ_per_mol": 35.0, "that_range_as_percent_of_ωB97M-V's_barrier": 35, "by_ωB97M-V_it_runs": "from the separate reactants to held point 1", "its_parts_by_ωB97M-V_kJ_per_mol": {"energy_in_a_vacuum": -2.7, "the_continuum": 41.4, "zero_point_energy": 6.7, "thermal_enthalpy": -2.9, "minus_T_times_entropy": 56.9}, "the_same_rise_by_the_structures'_B3LYP-D4_kJ_per_mol": 119.8}, "rates": [{"celsius": 25, "barrier_by_ωB97M-V_kJ_per_mol": 99.4, "log10_of_the_rate_per_second_with_1_mol_per_L_of_etchant": {"ωB97M-V": -4.6, "PBE0-D3(BJ)": -5.9, "r²SCAN-D4": -5.8, "LC-ωPBE-D3(BJ)": -9.1, "CCSD(T)": -6.4, "ωB97M-V in C-PCM": -2.9}, "log10_of_the_dilute_rate_constant_from_the_separate_reactants_by_ωB97M-V_L_per_mol_s": -4.6}, {"celsius": 80, "barrier_by_ωB97M-V_kJ_per_mol": 109.7, "log10_of_the_rate_per_second_with_1_mol_per_L_of_etchant": {"ωB97M-V": -3.4, "PBE0-D3(BJ)": -4.5, "r²SCAN-D4": -4.4, "LC-ωPBE-D3(BJ)": -7.1, "CCSD(T)": -4.9, "ωB97M-V in C-PCM": -1.9}}], "another_path": {"mechanism": "direct: no adduct of the new group was found to lie on the path", "points": ["the reactants' complex", {"point": "held point 3", "what": "No lower saddle was found for this part, in which Si1–F3 forms and Si1–Si2 breaks. In its place this is the structure relaxed with Si1–Si2 held apart, from which DFT falls to the bonded side when it's let go.", "force_left_on_that_bond_eV_per_ang": 0.14, "free_energy_at_25_C_kJ_per_mol": {"ωB97M-V": 104.6, "PBE0-D3(BJ)": 112.5, "r²SCAN-D4": 112.1, "LC-ωPBE-D3(BJ)": 129.1, "CCSD(T)": 113.1, "ωB97M-V in C-PCM": 99.7}, "energy_without_thermal_terms_by_ωB97M-V_kJ_per_mol": 49.4, "centre": "Si1", "centre's_charge": 1.07, "centre's_neighbours": [{"atoms": "Si1–Si2", "group": "SiH₃, which leaves", "length_ang": 4.215, "bond_order": 0.04, "charge": -0.3}, {"atoms": "Si1–F3", "group": "F", "length_ang": 1.645, "bond_order": 0.59, "charge": -0.58, "hydrogen_bonds_accepted": 1, "angle_from_the_leaving_atom": 176}, {"atoms": "Si1–H10", "group": "H", "length_ang": 1.477, "bond_order": 0.93, "charge": -0.16, "angle_from_the_leaving_atom": 71}, {"atoms": "Si1–H11", "group": "H", "length_ang": 1.473, "bond_order": 0.93, "charge": -0.16, "angle_from_the_leaving_atom": 73}, {"atoms": "Si1–H12", "group": "H", "length_ang": 1.472, "bond_order": 0.93, "charge": -0.17, "angle_from_the_leaving_atom": 78}]}, "intermediate 2", {"point": "saddle 3", "what": "Between the two ends of its descents, H18 moves from O5 to Si2.", "unstable_mode_per_cm": "1364i", "that_mode_mostly_changes": ["O5–H18", "Si2–H18"], "free_energy_at_25_C_kJ_per_mol": {"ωB97M-V": 119.3, "PBE0-D3(BJ)": 117.8, "r²SCAN-D4": 109.9, "LC-ωPBE-D3(BJ)": 136.8, "CCSD(T)": 132.4, "ωB97M-V in C-PCM": 108.1}, "energy_without_thermal_terms_by_ωB97M-V_kJ_per_mol": 66.4, "centre": "Si1", "centre's_charge": 1.06, "centre's_neighbours": [{"atoms": "Si1–Si2", "group": "SiH₃, which leaves", "length_ang": 3.574, "bond_order": 0.04, "charge": 0.08}, {"atoms": "Si1–F3", "group": "F", "length_ang": 1.649, "bond_order": 0.58, "charge": -0.59, "hydrogen_bonds_accepted": 1, "angle_from_the_leaving_atom": 161}, {"atoms": "Si1–H10", "group": "H", "length_ang": 1.476, "bond_order": 0.93, "charge": -0.16, "angle_from_the_leaving_atom": 94}, {"atoms": "Si1–H11", "group": "H", "length_ang": 1.473, "bond_order": 0.92, "charge": -0.17, "angle_from_the_leaving_atom": 64}, {"atoms": "Si1–H12", "group": "H", "length_ang": 1.473, "bond_order": 0.92, "charge": -0.17, "angle_from_the_leaving_atom": 69}], "other_changing_bonds": [{"atoms": "Si2–H18", "length_ang": 1.794, "bond_order": 0.62}, {"atoms": "O5–H18", "length_ang": 1.302, "bond_order": 0.34}]}, "the products' complex"], "barrier_at_25_C_kJ_per_mol": {"ωB97M-V": 119.3, "PBE0-D3(BJ)": 117.8, "r²SCAN-D4": 112.1, "LC-ωPBE-D3(BJ)": 136.8, "CCSD(T)": 132.4, "ωB97M-V in C-PCM": 108.1}}, "net_reaction": {"about": "That bond's reaction with the neutral reagent, between separate molecules in the continuum with no explicit water, each at 1 mol/L but for water, which is pure. Against eight measured equilibria, ωB97M-V's net reactions are 28 kJ/mol (109%) too favourable for the four in which HF replaces a borate's OH, and 6 (47%) off on average for the rest. Against the NBS tables (Wagman et al., J. Phys. Chem. Ref. Data 11, Suppl. 2, 1982), ωB97M-V in SMD hydrates a lone HF 14 kJ/mol (43%) too weakly, and a water 4 kJ/mol (16%) too strongly, which by itself makes the side with HF too high.", "smiles": "F + [SiH3][SiH3] >> F[SiH3] + [SiH4]", "free_energy_at_25_C_kJ_per_mol": {"ωB97M-V": -116.2, "PBE0-D3(BJ)": -93.1, "r²SCAN-D4": -108.8, "LC-ωPBE-D3(BJ)": -101.3, "CCSD(T)": -111.1, "ωB97M-V in C-PCM": -117.5}, "energy_without_thermal_terms_by_ωB97M-V_kJ_per_mol": -111.5}, "other_saddles_or_held_points": {"about": "These are the structures' own B3LYP-D4 energies, with no thermal terms, above the reactants' complex. None is on the paths above.", "list": [{"between": ["intermediate 3", "intermediate 1"], "is_a_saddle": true, "energy_kJ_per_mol": 87.3, "changing_bonds_ang": ["Si–Si 3.89", "Si–O 3.42"]}]}, "starts_in_the_search": 9148, "doubts": ["Some of these results are doubtful; see the notes after them."], "series": ["Si–SiH₃, with H or SiH₃ on the centre, in which what changes is the number of SiH₃ groups on the centre", "Si–SiH₃, with H or OH on the centre, in which what changes is the number of OH groups on the centre", "Si–SiH₃, with H or F on the centre, in which what changes is the number of F groups on the centre", "MH₃–M′H₃, in which what changes is the elements M and M′", "Si–SiH₃, with H or NH₂ on the centre, in which what changes is the number of NH₂ groups on the centre", "SiH₃–SiH₃ with each etchant"], "structures_ang": {"the separate cluster": ["Si 0.959 0.636 -0.232", "Si -0.959 -0.636 0.233", "H 0.786 1.385 -1.506", "H 1.211 1.614 0.860", "H 2.148 -0.247 -0.360", "H -1.225 -1.594 -0.873", "H -0.777 -1.407 1.492", "H -2.143 0.249 0.387"], "the reactants' complex": ["Si -1.653 1.657 1.793", "Si -1.796 3.163 -0.002", "F -0.516 -0.514 -0.822", "O 2.695 -2.584 1.067", "O 0.021 -2.047 1.204", "O -3.043 -0.228 -1.435", "O 0.994 -1.937 -2.519", "O 3.295 -0.955 -1.122", "O 1.507 1.130 -0.599", "H -2.519 0.470 1.575", "H -2.110 2.341 3.034", "H -0.254 1.204 2.005", "H -0.974 4.368 0.292", "H -1.321 2.568 -1.275", "H -3.207 3.599 -0.179", "H 1.719 -2.419 1.136", "H 2.776 -3.525 0.852", "H -0.214 -1.438 0.449", "H -0.194 -1.551 2.008", "H -2.086 -0.323 -1.183", "H -3.506 -0.116 -0.592", "H 0.368 -1.442 -1.939", "H 1.869 -1.683 -2.156", "H 3.156 -1.548 -0.347", "H 2.752 -0.160 -0.913", "H 1.543 1.415 0.326", "H 0.697 0.554 -0.657"], "saddle 1": ["Si -0.697 -0.716 1.953", "Si -1.127 1.578 2.014", "F -2.951 -0.462 1.320", "O -0.562 0.253 -2.241", "O 0.590 -2.172 -1.950", "O 2.683 0.303 0.717", "O -3.064 0.040 -1.147", "O 3.142 -1.678 -1.121", "O 1.212 1.923 -0.926", "H -0.666 -1.366 0.623", "H -1.356 -1.527 3.006", "H 0.761 -0.842 2.372", "H 0.085 2.375 2.374", "H -2.154 1.898 3.042", "H -1.599 2.104 0.707", "H -0.011 0.884 -1.722", "H -1.450 0.231 -1.806", "H 0.146 -1.285 -2.049", "H 0.152 -2.577 -1.186", "H 2.884 -0.424 0.075", "H 2.099 -0.109 1.379", "H -3.032 -0.145 -0.149", "H -3.561 0.866 -1.237", "H 3.638 -1.346 -1.884", "H 2.230 -1.866 -1.466", "H 1.729 1.383 -0.274", "H 0.876 2.680 -0.425"], "intermediate 1": ["Si -0.925 -0.897 1.753", "Si -2.783 -0.019 0.608", "F -1.007 0.769 2.754", "O -0.570 0.460 -2.363", "O -0.158 -2.138 -1.614", "O 3.015 0.151 0.002", "O -0.146 2.894 1.482", "O 2.564 -2.087 -1.513", "O 1.071 1.962 -0.823", "H -0.863 -2.238 0.949", "H -1.131 -1.574 3.065", "H 0.459 -0.489 1.384", "H -2.520 1.335 0.042", "H -3.948 0.138 1.529", "H -3.257 -0.868 -0.524", "H -0.012 1.040 -1.777", "H -1.470 0.810 -2.287", "H -0.372 -1.203 -1.862", "H -0.440 -2.222 -0.679", "H 2.872 -0.661 -0.547", "H 2.717 -0.103 0.890", "H -0.462 2.105 1.998", "H 0.502 3.329 2.056", "H 2.877 -1.981 -2.424", "H 1.574 -2.135 -1.584", "H 1.771 1.335 -0.521", "H 0.644 2.289 0.005"], "held point 1": ["Si -1.864 0.509 -0.808", "Si -1.970 2.017 2.695", "F -2.022 -0.020 -2.362", "O -0.751 -3.071 -0.355", "O 1.019 0.785 1.833", "O 1.443 -1.824 0.894", "O 0.056 -2.039 -2.883", "O 2.081 1.606 -0.575", "O 2.254 -0.889 -1.645", "H -2.122 1.961 -0.858", "H -2.880 -0.222 -0.028", "H -0.486 0.182 -0.422", "H -1.940 3.537 2.834", "H -2.191 1.695 4.171", "H -3.427 1.899 2.257", "H -0.043 -2.645 0.179", "H -0.541 -2.781 -1.270", "H 0.080 1.109 2.008", "H 1.524 1.042 2.621", "H 1.832 -1.594 0.022", "H 1.245 -0.949 1.296", "H 0.843 -1.576 -2.511", "H -0.605 -1.341 -3.013", "H 1.432 2.178 -1.010", "H 1.679 1.383 0.301", "H 2.215 0.058 -1.348", "H 3.137 -1.011 -2.025"], "intermediate 2": ["Si -1.241 1.675 -0.852", "Si -1.732 1.851 2.649", "F -0.571 1.499 -2.361", "O 0.714 -2.324 0.616", "O 0.960 -0.020 2.192", "O -1.402 -2.436 -1.112", "O 0.105 -1.218 -3.091", "O 2.309 1.024 0.018", "O 2.352 -1.352 -1.425", "H -2.654 1.984 -1.142", "H -1.021 0.368 -0.219", "H -0.487 2.793 -0.257", "H -2.296 1.966 1.219", "H -1.802 3.347 2.949", "H -3.066 1.477 3.294", "H 1.359 -2.066 -0.085", "H 0.713 -1.551 1.225", "H 0.159 0.544 2.441", "H 1.460 -0.128 3.016", "H -1.586 -3.374 -1.268", "H -0.695 -2.423 -0.415", "H -0.492 -1.669 -2.446", "H -0.138 -0.279 -3.028", "H 3.173 1.352 0.308", "H 1.866 0.705 0.842", "H 1.617 -1.275 -2.078", "H 2.396 -0.469 -0.988"], "held point 2": ["Si 0.001 2.174 -1.120", "Si -2.504 1.058 1.686", "F -1.268 2.623 -2.050", "O 2.234 -1.094 -1.147", "O 0.549 0.080 2.554", "O 0.754 -2.194 0.968", "O -1.514 -1.855 -0.559", "O 2.529 0.977 0.755", "O -0.013 -1.047 -2.707", "H 1.159 2.077 -2.033", "H -0.343 0.884 -0.507", "H 0.189 3.243 -0.119", "H -2.558 2.360 0.887", "H -3.838 1.232 2.412", "H -3.053 0.169 0.560", "H 2.970 -1.550 -1.582", "H 1.492 -1.076 -1.804", "H -0.397 0.403 2.399", "H 0.663 0.066 3.517", "H 1.370 -1.883 0.268", "H 0.705 -1.440 1.600", "H -0.746 -2.002 0.050", "H -2.012 -1.120 -0.155", "H 1.854 0.715 1.417", "H 2.473 0.281 0.067", "H -0.631 -1.331 -1.985", "H -0.064 -1.749 -3.373"], "intermediate 3": ["Si -2.802 1.666 -1.266", "Si 3.322 0.051 -1.361", "F -3.885 2.686 -2.086", "O 1.962 -0.559 2.037", "O 0.259 -1.172 -1.534", "O -2.194 -1.430 1.562", "O 0.253 -2.474 0.977", "O -1.406 0.445 -0.200", "O 0.434 1.672 1.480", "H -1.560 2.196 -1.864", "H -3.331 0.385 -1.779", "H -3.172 2.072 0.106", "H 3.617 1.548 -1.432", "H 4.563 -0.416 -2.119", "H 3.906 -0.161 0.043", "H 1.425 0.258 1.892", "H 2.672 -0.491 1.371", "H 1.202 -0.795 -1.579", "H 0.057 -1.484 -2.430", "H -1.314 -1.882 1.459", "H -2.207 -1.103 2.475", "H 0.883 -1.843 1.403", "H 0.245 -2.182 0.040", "H -0.811 -0.119 -0.770", "H -1.802 -0.192 0.458", "H -0.254 1.301 0.879", "H -0.060 2.024 2.237"], "saddle 2": ["Si 2.147 0.534 -2.197", "Si -1.636 -1.582 -1.898", "F 3.423 0.863 -3.332", "O 1.405 -0.971 1.510", "O 0.744 0.109 -0.891", "O -2.583 0.398 1.124", "O 1.323 1.695 2.506", "O -1.086 -1.377 2.585", "O -0.582 2.104 0.463", "H 1.131 1.248 -3.010", "H 2.824 1.262 -1.096", "H 2.296 -0.934 -2.333", "H -1.661 -3.081 -1.678", "H -2.963 -1.217 -1.245", "H -2.057 -1.521 -3.352", "H 1.238 -0.668 0.579", "H 2.077 -1.666 1.454", "H -0.141 -0.549 -1.301", "H -1.382 1.560 0.694", "H -2.070 -0.248 1.673", "H -2.791 -0.093 0.310", "H 1.496 0.758 2.282", "H 0.660 1.962 1.836", "H -0.163 -1.280 2.242", "H -1.035 -1.119 3.518", "H 0.299 0.901 -0.495", "H -0.913 2.915 0.050"], "the products' complex": ["Si 0.306 1.787 -0.270", "Si -2.387 0.163 -2.801", "F 1.882 1.576 -1.227", "O 2.943 -0.840 -1.099", "O -1.168 2.002 0.741", "O 1.249 -0.237 3.082", "O -1.389 -0.159 2.356", "O -0.978 -2.332 0.623", "O 1.713 -2.097 1.045", "H 1.151 1.915 0.946", "H -0.088 0.440 -0.771", "H 0.021 2.961 -1.141", "H -1.195 0.669 -3.522", "H -2.070 -1.133 -2.153", "H -3.496 -0.036 -3.768", "H 2.590 0.084 -1.160", "H 3.896 -0.737 -0.960", "H -2.808 1.146 -1.773", "H -1.983 2.059 0.219", "H 0.277 -0.177 2.884", "H 1.606 0.608 2.767", "H -1.364 0.645 1.769", "H -1.345 -0.922 1.736", "H 0.011 -2.278 0.692", "H -1.183 -2.046 -0.280", "H 1.646 -1.428 1.766", "H 2.163 -1.634 0.299"], "held point 3": ["Si -1.799 0.204 -0.749", "Si -2.050 2.189 2.961", "F -1.809 -0.577 -2.197", "O -0.383 -3.379 -0.828", "O 0.743 0.589 2.022", "O 1.314 -1.819 0.674", "O 0.726 -1.142 -3.473", "O 2.101 1.794 -0.073", "O 2.589 -0.578 -1.446", "H -2.962 1.115 -0.768", "H -1.923 -0.833 0.290", "H -0.520 0.930 -0.692", "H -2.448 3.568 2.439", "H -1.896 2.588 4.428", "H -3.464 1.623 3.076", "H 0.176 -2.796 -0.258", "H -0.347 -2.963 -1.702", "H -0.138 1.035 2.241", "H 1.249 0.631 2.849", "H 1.828 -1.427 -0.074", "H 1.002 -1.037 1.180", "H 0.791 -2.086 -3.686", "H -0.183 -1.028 -3.143", "H 1.595 1.418 0.689", "H 1.470 2.377 -0.521", "H 1.928 -0.715 -2.161", "H 2.409 0.318 -1.077"], "saddle 3": ["Si -1.870 1.739 -0.981", "Si -1.722 2.101 2.571", "F -1.621 1.143 -2.499", "O 2.308 -3.154 -0.214", "O 0.237 -0.153 1.758", "O -0.349 -2.227 0.142", "O -0.235 -1.445 -2.487", "O 2.087 0.923 0.199", "O 2.430 -0.921 -1.816", "H -2.885 2.798 -1.140", "H -2.347 0.588 -0.195", "H -0.559 2.254 -0.548", "H -2.345 2.760 1.351", "H -1.200 3.312 3.307", "H -2.960 1.759 3.366", "H 2.409 -3.943 -0.767", "H 2.448 -2.389 -0.830", "H -0.581 0.782 2.149", "H 0.620 -0.482 2.587", "H 0.523 -2.673 0.079", "H -0.176 -1.455 0.755", "H -0.389 -1.682 -1.536", "H -0.744 -0.632 -2.636", "H 1.685 1.737 -0.139", "H 1.391 0.529 0.813", "H 1.518 -1.041 -2.170", "H 2.326 -0.228 -1.117"]}, "notes_on_the_results": {"doubts": ["The highest point of the climb is held point 1, and no saddle, so the barrier is only a rough one."]}, "run_times": ["search by a learned potential (OrbMol-v2) plus a model of solvation (27 atoms): 782 s on 32 vCPUs (Intel Xeon).", "convergence of saddles, with the descents to their ends, by B3LYP-D4 in C-PCM water, in PySCF, 7 runs (27 atoms): 353 to 1,509 s each on 8 vCPUs (AMD EPYC, Intel Xeon).", "relaxation of the lowest candidates by B3LYP-D4 in C-PCM water, in PySCF, 6 runs (27 atoms): 45 to 535 s each on 8 vCPUs (AMD EPYC, Intel Xeon).", "vibrations by B3LYP-D4 in C-PCM water, in PySCF, 12 runs (19 to 27 atoms): 385 to 961 s each on 16 vCPUs (AMD EPYC, Intel Xeon).", "def2-TZVPD single points in PySCF, in four functionals in SMD water, and in ωB97M-V also in C-PCM and a vacuum, 18 runs (2 to 27 atoms): 11 to 879 s each on 4 vCPUs (AMD EPYC, Intel Xeon).", "search by a learned potential (OrbMol-v2) plus a model of solvation, 4 runs (2 to 8 atoms): 11 to 21 s each on 4 vCPUs (AMD EPYC).", "relaxation of the lowest candidates by B3LYP-D4 in C-PCM water, in PySCF, 5 runs (2 to 19 atoms): 12 to 289 s each on 4 vCPUs (AMD EPYC).", "vibrations by B3LYP-D4 in C-PCM water, in PySCF, 4 runs (2 to 8 atoms): 7 to 44 s each on 4 vCPUs (AMD EPYC).", "search by a learned potential (OrbMol-v2) plus a model of solvation (19 atoms): 645 s on 16 vCPUs (AMD EPYC)."]}